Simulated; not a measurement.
{"formula": "PbAs2O4", "space_group": "P2_1/c", "property": "dielectric response", "method": {"name": "r²SCAN perturbation theory, at 0 K", "program": "dft", "known_error": "In our tests of r²SCAN on salts of Pb or Bi, without spin–orbit coupling, the static permittivity was typically 17% from the measured one and up to 68% (12 crystals), and no electronic permittivity under 10 was compared with a measurement."}, "notes": ["The indices and the reflectance, at normal incidence, hold well below the gap and above the vibrations, and the polarisability is by Clausius and Mossotti's relation. A single permittivity is a mean over directions, and the single index and the reflectance follow from the mean electronic permittivity. The principal indices are listed lowest first, and the birefringence is their spread.", "Tensors have x along a and y in the plane of a and b, and a Born tensor is that of the atom at its site's listed position, with a row for each direction of the field. An element's sites are numbered in the structure's order.", "The listed frequencies are harmonic, at Γ and transverse, with each degenerate set given once. Stability away from Γ wasn't calculated.", "The remaining notes are on the crystal's structure and ground state.", "The gap in r²SCAN is typically 20 to 30% too narrow, by our tests.", "With spin–orbit coupling a gap in r²SCAN is usually too narrow, so it needn't be nearer the real one than the gap without."], "caution": "Some of these results are doubtful; see the notes after them.", "structure": {"cell": {"a": 7.128, "b": 11.976, "c": 6.241, "beta": 113.54}, "sites": [["Pb", "4e", 0.0145, 0.1545, 0.0875], ["As", "4e", 0.293, 0.0843, 0.7062], ["As", "4e", 0.3765, 0.6419, 0.998], ["O", "4e", 0.1834, 0.7274, 0.8104], ["O", "4e", 0.1887, 0.1962, 0.5181], ["O", "4e", 0.2106, 0.5241, 0.9833], ["O", "4e", 0.4445, 0.5907, 0.762]], "relaxed_in": "r²SCAN", "starting_structure": "a measured one from the Crystallography Open Database"}, "values": {"static_permittivity": 9.86, "electronic_permittivity": 4.03, "ionic_permittivity": 5.84, "refractive_index": 2.01, "principal_refractive_indices": [1.956, 2.027, 2.037], "birefringence": 0.081, "reflectance_below_the_gap": 0.112, "electronic_polarisability_Å3_per_formula_unit": 14.6, "static_permittivity_tensor": [[9.46, 0, 0.28], [0, 8.74, 0], [0.28, 0, 11.4]], "electronic_permittivity_tensor": [[4.09, 0, -0.07], [0, 4.15, 0], [-0.07, 0, 3.84]], "born_charges_e": [{"site": "Pb", "mean": 3.13, "tensor": [[2.81, -0.15, 0.01], [-0.19, 2.97, -0.12], [-0.09, -0.2, 3.6]]}, {"site": "As1", "mean": 2.65, "tensor": [[2.93, -0.49, 0.4], [0.05, 3.0, 0.16], [0.26, -0.11, 2.03]]}, {"site": "As2", "mean": 2.67, "tensor": [[2.99, -0.65, -0.3], [0.16, 3.24, -0.52], [-0.15, -0.47, 1.78]]}, {"site": "O1", "mean": -2.25, "tensor": [[-2.29, 1.18, -0.67], [1.22, -2.16, 0.69], [-0.24, -0.17, -2.3]]}, {"site": "O2", "mean": -2.22, "tensor": [[-1.52, 1.27, -0.49], [0.75, -2.71, 0.81], [-0.02, 0.29, -2.42]]}, {"site": "O3", "mean": -2.01, "tensor": [[-1.46, -0.66, -0.12], [-1.04, -3.21, 0.83], [0.25, 0.64, -1.35]]}, {"site": "O4", "mean": -1.98, "tensor": [[-3.46, 0.76, 1.16], [0.34, -1.14, -0.14], [0, -0.12, -1.35]]}], "infrared_active_frequencies_cm-1": [42, 60, 69, 70, 78, 106, 107, 119, 120, 146, 147, 153, 160, 184, 186, 219, 236, 244, 249, 281, 283, 307, 316, 362, 374, 401, 432, 491, 497, 546, 551, 601, 604, 623, 694, 742, 749, 769, 774], "permittivity_that_each_adds": [0.01, 0.12, 0.01, 1.28, 0.0, 0.04, 0.7, 0.29, 0.0, 0.0, 0.26, 0.13, 0.0, 0.01, 0.14, 0.22, 0.19, 0.08, 0.07, 0.08, 0.03, 0.1, 0.03, 0.38, 0.05, 0.0, 0.07, 0.19, 0.0, 0.12, 0.03, 0.56, 0.51, 0.02, 0.02, 0.07, 0.01, 0.0, 0.01], "other_optical_frequencies_cm-1": [28, 37, 48, 61, 67, 72, 85, 87, 101, 106, 113, 115, 136, 137, 166, 167, 171, 182, 197, 204, 256, 257, 274, 290, 320, 323, 387, 392, 395, 428, 505, 509, 543, 545, 569, 575, 610, 629, 753, 769, 782, 787], "highest_polar_longitudinal_frequency_cm-1": 782}, "ground_state": {"method": "r²SCAN", "program": "dft", "energy_above_hull_meV_per_atom": 0, "magnetic_order": "none"}, "notes_on_the_results": {"notes": ["The k-mesh may be coarse for the vibrations. It wasn't refined further, since a small error in their forces would change the static permittivity by under 4%.", "Of the 5.84 that the ions add to the mean permittivity, 1.28 comes from the vibration at 70 cm⁻¹ (kinetic energy 49% Pb, 34% As and 17% O), 0.70 from that at 107 cm⁻¹ (44% Pb, 40% As and 16% O) and 0.56 from that at 601 cm⁻¹ (86% O and 14% As). The lowest vibration that adds 0.1 or more is at 60 cm⁻¹ (51% As, 33% Pb and 16% O), and adds 0.12. The polar vibrations' mean frequency, weighted by what each adds and taken over inverse squares, is 118 cm⁻¹.", "The lowest optical vibration's kinetic energy is 73% Pb and 17% As, and the highest one's 91% O.", "The structure's symmetry forbids piezoelectricity.", "The remaining notes are on the crystal's structure and ground state.", "The ground state's band edges weren't searched for again with spin–orbit coupling, so its gap with that may be too wide."]}, "run_times": {"this_property": ["r²SCAN DFPT Γ-point phonons, permittivity and Born charges with their ground state (28 atoms, 18 k-points, further k-points of its own for the field's response): 87 s on 16 vCPUs (AMD EPYC)."]}}